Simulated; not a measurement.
{"formula": "Ba2Mg2Al15", "space_group": "R-3m", "property": "electric field gradients and quadrupole couplings", "method": {"name": "r²SCAN", "program": "dft", "known_error": "In our tests on 74 crystals, 83 quadrupole couplings of various elements lay typically 10% from the measured ones, and within 25% four times in five, though small ones can be far off."}, "notes": ["The gradients are for atoms at rest. Vzz is the tensor's principal value of largest size. A coupling is the size of eQVzz/h, for the isotope's tabulated quadrupole moment Q (Stone, IAEA, INDC(NDS)-0833, 2021). A site's number counts its element's sites in the structure's order."], "caution": "Some of these results are doubtful; see the notes after them.", "values": {"sites": {"Ba": {"Vzz_1e21_V_per_m2": 1.39, "asymmetry": 0.0, "isotope": "137Ba", "quadrupole_coupling_size_MHz": 7.96, "highest_NQR_line_MHz": 3.98}, "Mg": {"Vzz_1e21_V_per_m2": 0.22, "asymmetry": 0.0, "isotope": "25Mg", "quadrupole_coupling_size_MHz": 1.05, "highest_NQR_line_MHz": 0.314}, "Al1": {"Vzz_1e21_V_per_m2": 0.72, "asymmetry": 0.16, "Vzz_axis": "at 40° to its shortest bond (to Al)", "isotope": "27Al", "quadrupole_coupling_size_MHz": 2.56, "highest_NQR_line_MHz": 0.765}, "Al2": {"Vzz_1e21_V_per_m2": -0.79, "asymmetry": 0.45, "Vzz_axis": "at 36° to its shortest bond (to Al)", "isotope": "27Al", "quadrupole_coupling_size_MHz": 2.78, "highest_NQR_line_MHz": 0.806}, "Al3": {"Vzz_1e21_V_per_m2": -1.23, "asymmetry": 0.86, "Vzz_axis": "at 60° to its shortest bond (to Al)", "isotope": "27Al", "quadrupole_coupling_size_MHz": 4.38, "highest_NQR_line_MHz": 1.18}}}, "structure": {"cell": {"a": 9.65, "c": 14.173}, "sites": [["Ba", "6c", 0, 0, 0.344], ["Mg", "6c", 0, 0, 0.1016], ["Al", "9d", 0.5, 0, 0.5], ["Al", "18f", 0.2851, 0, 0], ["Al", "18h", 0.1661, 0.8339, 0.4874]], "relaxed_in": "r²SCAN", "starting_structure": "a calculated one from the Alexandria database"}, "ground_state": {"method": "r²SCAN", "program": "dft", "energy_above_hull_meV_per_atom": 29, "magnetic_order": "none"}, "notes_on_the_results": {"notes": ["At Al1, a coarser mesh of k-points changes the gradient by 6%.", "By Löwdin's projections, Al1's p orbital along the axis of Vzz holds 0.70 electrons, and the two across it 0.80 each on average; Al2's p orbital along the axis of Vzz holds 0.70 electrons, and the two across it 0.74 each on average; Al3's p orbital along the axis of Vzz holds 0.82 electrons, and the two across it 0.65 each on average. These counts move charge from anions to cations, so they compare only between sites with like neighbours, and to about 0.03 electron. In our tests an imbalance of under 0.2 electron followed the gradient poorly.", "At Ba and Mg, a coarser mesh of k-points may change the gradient by up to a quarter, or by 0.04 × 10²¹ V/m² where it is small.", "Where the asymmetry is near 1, Vzz's sign and axis say little."]}, "run_times": {"this_property": ["r²SCAN single point with electric field gradients, 2 runs (19 atoms): 6 s (256 k-points) and 10 s (9×9×9 k-mesh) on 16 vCPUs (AMD EPYC).", "r²SCAN single point (19 atoms, 256 k-points): 10 s on 16 vCPUs (AMD EPYC).", "Together these used 6.9 vCPU-minutes."]}}